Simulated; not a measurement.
{"material": "amorphous SiO₂/largely crystalline HfO₂ with an oxide layer of 75% C and 25% La", "family": "dipole layers between amorphous silica and largely crystalline hafnia", "design": {"dopant": "La", "codopant": "C", "share": 75}, "added_cations_1e14_per_cm2": {"C": 5.44, "La": 1.81}, "method": "Learned potentials made this structure. NEP89 quenched the two films, and PET-MAD relaxed them, and then, with every mass set to 25 u, melted the middle of the stack at 5000 K, held it at 3200 K for 4.5 ps, cooled it to 1400 K in 9 ps and then to 100 K, and relaxed it. r²SCAN at 500 eV (PAW, Γ point, dipole correction) then relaxed it for up to 12 steps, towards 0.12 eV/Å. Atoms tagged 0 stayed where the potentials put them, and those tagged 2 moved as one body. The undoped stacks' and crystalline oxides' values were calculated beforehand in the DFT code, with the same PAW files. A threshold shift is the vacuum step of a blank, which is the same stack with a layer of HfO₂, less this stack's. In trials with C alone, no chain of bonds joined the silica to the hafnia in 12 of 16 cells. The shift of such a cell is that of two separate faces with the oxide between them, and not of a bonded gate stack. About half of the carbon was free CO₂.", "check_against_measurements": "This method missed its check: for six elements, differences between mean shifts were 0.32 V off, where 0.25 was allowed and predicting no change gives 0.44. That supports a large change's direction, and not its size. The other quantities are unchecked.", "limits": "There is no silicon channel, gate metal or fixed charge, and the layer was put at the interface by hand. The potentials have no explicit long-range electrostatics. PET-MAD's energies favour large dipoles more than r²SCAN's do, so it probably exaggerates differences between layers. The slab's free faces can set its gap. The melt's height is fixed by an assumed volume for each oxide, which the added thickness mostly repeats.", "note": "This is one small glass. Its step scatters from glass to glass by 0.6 to 1.2 V, depending on the layer, so only the mean of many is a prediction. A state's shares are as the DFT code divides it among the atoms, and another division would give other shares.", "zero_of_the_shifts": "The blank only adds HfO₂ to HfO₂, which should shift nothing, yet its vacuum step lies 0.26 ± 0.05 V from that of the stack with no layer, for an unknown cause. So the zero of these shifts is unsure by about that much, and those from the blank were mostly more negative than the measured ones.", "r2SCAN": {"vacuum_step_hafnia_less_silica_eV": -1.993, "slab_gap_eV": 3.828, "highest_filled_state_shares": {"O": 0.95, "Si": 0.03, "Hf": 0.0, "La": 0.02, "C": 0.0}, "lowest_empty_state_shares": {"O": 0.38, "Si": 0.0, "Hf": 0.56, "La": 0.05, "C": 0.01}, "threshold_shift_V": 0.4, "largest_force_left_eV_per_angstrom": 0.241, "dopants": {"C": {"effective_coordination_number": 2.3, "oxygen_bond_angstrom": 1.2, "share_of_its_oxygens_on_Si": 0.0, "share_of_its_oxygens_on_Hf": 0.36}, "La": {"effective_coordination_number": 5.32, "oxygen_bond_angstrom": 2.422, "share_of_its_oxygens_on_Si": 0.17, "share_of_its_oxygens_on_Hf": 0.5}}, "Si_O_Si_bridges": 47, "oxygens_on_one_Si": 2, "O_O_bonds": 0}, "structure_from_the_learned_potentials": {"cell_angstrom": [10.5, 10.5, 30.0], "elements": "O O O Si O Si O Si O O O Si Si O Si O Si O O Si O O O Si Si O O O Si Si O Si O Si O Si O Si O Si O O Si O Si O O O O Si O O O O O O O O O O Si O Si O Si O O O O O Si O O O O O Hf O Hf Hf Hf Hf O O O O Hf O O Hf O O Hf O O Hf O O Hf O O O Hf O O O O Hf O Hf Hf O O O Hf O Hf O Hf O Hf O O Hf O O O O O O O O O O Hf Hf O Hf O Hf O O Hf O La O O O O C O O O C O O O C C C C O La O O O O", "tags": "00010110010111000001011011011100011010101001101101001010110000110101000111112111221121212222221222112111212122122211121211122221211211212212211211111111111111111111111", "positions_angstrom": [[5.747, 2.725, 7.546], [1.735, 3.892, 5.577], [0.318, 4.396, 7.724], [6.284, 3.046, 9.056], [6.294, 5.914, 7.406], [4.889, 3.929, 11.462], [1.681, 4.076, 9.929], [0.259, 4.372, 6.097], [9.318, 0.576, 5.316], [5.83, 5.18, 11.939], [5.131, 6.697, 5.31], [9.743, 10.011, 10.759], [0.617, 5.047, 9.167], [0.688, 4.893, 12.213], [8.843, 1.992, 5.976], [10.344, 5.91, 5.693], [7.461, 5.685, 8.508], [9.013, 8.357, 5.956], [1.593, 8.544, 7.68], [6.639, 9.061, 10.971], [6.5, 4.325, 5.355], [5.704, 8.814, 9.645], [9.453, 3.043, 11.806], [5.953, 2.95, 5.957], [1.476, 8.153, 9.254], [6.633, 7.722, 11.951], [3.918, 0.04, 8.543], [9.748, 5.024, 10.036], [9.655, 4.639, 11.612], [4.255, 8.943, 8.912], [9.634, 3.344, 5.486], [9.035, 6.769, 6.158], [1.346, 0.962, 8.348], [1.829, 3.881, 11.542], [5.357, 2.516, 12.106], [6.416, 5.857, 5.777], [0.359, 8.959, 10.159], [2.049, 9.017, 6.197], [6.762, 1.836, 10.043], [10.226, 0.905, 8.379], [7.173, 6.396, 9.911], [4.352, 7.884, 7.649], [3.193, 3.701, 6.306], [1.167, 6.568, 9.212], [7.029, 6.19, 11.512], [0.735, 9.336, 5.34], [2.983, 8.448, 9.832], [4.3, 3.027, 14.77], [9.304, 1.963, 7.545], [6.485, 1.412, 11.648], [8.743, 6.346, 7.73], [9.842, 10.011, 7.652], [6.601, 6.67, 17.69], [4.4, 3.028, 5.392], [8.257, 9.336, 10.765], [3.531, 5.275, 6.786], [5.062, 3.806, 9.844], [1.439, 2.36, 11.997], [7.236, 1.981, 5.641], [2.794, 10.474, 6.305], [9.833, 9.723, 6.052], [7.792, 6.409, 5.202], [10.435, 1.904, 12.51], [7.648, 1.331, 12.719], [3.943, 6.858, 6.413], [9.684, 0.858, 9.86], [7.516, 4.09, 8.825], [8.419, 5.574, 12.15], [2.828, 7.73, 5.599], [3.059, 2.506, 7.428], [2.815, 0.906, 7.657], [5.92, 10.358, 11.622], [9.806, 0.119, 20.072], [7.993, 1.794, 19.006], [2.2, 2.917, 21.101], [2.34, 8.177, 21.144], [0.467, 5.579, 24.367], [8.632, 6.926, 18.601], [0.629, 9.052, 20.43], [3.916, 1.666, 20.677], [2.218, 8.243, 23.263], [7.465, 5.58, 24.367], [4.387, 7.084, 18.961], [6.237, 3.526, 18.473], [7.467, 6.832, 22.784], [1.813, 0.365, 20.245], [9.216, 8.243, 23.265], [9.367, 8.065, 21.096], [7.464, 4.108, 22.98], [5.713, 2.992, 23.269], [0.465, 9.358, 22.98], [9.214, 4.432, 24.795], [7.467, 0.327, 24.373], [7.464, 1.581, 22.792], [1.297, 7.133, 16.33], [0.466, 0.326, 24.374], [5.72, 9.68, 24.795], [2.216, 4.429, 24.797], [8.313, 10.464, 18.666], [0.945, 8.539, 18.558], [7.468, 9.36, 22.976], [5.571, 7.813, 21.02], [0.327, 1.897, 20.534], [5.503, 4.56, 16.018], [5.711, 1.624, 24.746], [7.04, 5.34, 20.147], [2.214, 6.872, 24.735], [2.437, 7.187, 17.888], [5.716, 6.874, 24.737], [3.964, 5.579, 24.365], [5.287, 5.138, 18.351], [3.962, 4.106, 22.977], [9.214, 9.678, 24.798], [9.217, 1.622, 24.746], [5.251, 8.953, 18.995], [9.206, 3.003, 21.101], [7.583, 7.192, 20.601], [2.213, 1.619, 24.748], [2.384, 4.07, 19.166], [5.713, 4.434, 24.791], [7.306, 3.264, 20.153], [5.662, 2.611, 21.108], [1.955, 6.063, 19.621], [2.214, 2.989, 23.272], [0.465, 6.831, 22.782], [3.966, 6.832, 22.782], [2.218, 9.677, 24.793], [9.419, 9.989, 17.122], [9.218, 6.872, 24.739], [1.63, 3.784, 15.415], [1.951, 10.349, 15.313], [0.466, 1.579, 22.79], [7.243, 8.942, 19.512], [3.362, 4.232, 11.922], [9.214, 2.991, 23.271], [3.671, 6.613, 20.786], [3.963, 1.58, 22.79], [5.718, 8.243, 23.263], [0.798, 2.857, 18.862], [3.968, 0.326, 24.373], [3.97, 9.359, 22.979], [3.518, 2.382, 18.849], [10.097, 8.196, 16.407], [0.466, 4.106, 22.98], [2.562, 0.48, 17.823], [4.183, 4.777, 20.127], [4.469, 10.454, 19.88], [5.182, 7.158, 14.756], [6.608, 8.977, 14.642], [5.901, 8.056, 14.681], [6.758, 1.141, 16.008], [8.363, 7.058, 16.413], [2.713, 8.964, 13.621], [5.885, 0.604, 16.714], [3.315, 5.106, 17.626], [10.192, 0.256, 12.154], [6.325, 10.168, 17.605], [4.898, 3.777, 15.391], [0.535, 4.167, 15.4], [7.88, 6.855, 17.579], [2.329, 9.652, 14.452], [9.892, 8.866, 14.696], [8.646, 0.362, 14.526], [4.651, 0.836, 16.686], [3.558, 8.926, 17.659], [10.249, 1.885, 14.092], [9.951, 4.575, 15.434]]}, "structure_after_r2SCAN": {"cell_angstrom": [10.5, 10.5, 30.0], "elements": "O O O Si O Si O Si O O O Si Si O Si O Si O O Si O O O Si Si O O O Si Si O Si O Si O Si O Si O Si O O Si O Si O O O O Si O O O O O O O O O O Si O Si O Si O O O O O Si O O O O O Hf O Hf Hf Hf Hf O O O O Hf O O Hf O O Hf O O Hf O O Hf O O O Hf O O O O Hf O Hf Hf O O O Hf O Hf O Hf O Hf O O Hf O O O O O O O O O O Hf Hf O Hf O Hf O O Hf O La O O O O C O O O C O O O C C C C O La O O O O", "tags": "00010110010111000001011011011100011010101001101101001010110000110101000111112111221121212222221222112111212122122211121211122221211211212212211211111111111111111111111", "positions_angstrom": [[5.747, 2.725, 7.546], [1.735, 3.892, 5.577], [0.318, 4.396, 7.724], [6.258, 3.079, 9.05], [6.294, 5.914, 7.406], [4.839, 3.972, 11.444], [1.616, 4.073, 9.948], [0.259, 4.372, 6.097], [9.318, 0.576, 5.316], [5.798, 5.202, 11.946], [5.131, 6.697, 5.31], [9.732, 10.036, 10.776], [0.588, 5.063, 9.164], [0.638, 4.943, 12.217], [8.843, 1.992, 5.976], [10.344, 5.91, 5.693], [7.461, 5.685, 8.508], [9.013, 8.357, 5.956], [1.593, 8.544, 7.68], [6.618, 9.088, 10.962], [6.5, 4.325, 5.355], [5.698, 8.832, 9.636], [9.412, 3.092, 11.783], [5.953, 2.95, 5.957], [1.466, 8.165, 9.26], [6.6, 7.752, 11.946], [3.918, 0.04, 8.543], [9.713, 5.07, 10.027], [9.617, 4.691, 11.604], [4.247, 8.946, 8.905], [9.634, 3.344, 5.486], [9.035, 6.769, 6.158], [1.346, 0.962, 8.348], [1.779, 3.929, 11.561], [5.254, 2.533, 12.073], [6.416, 5.857, 5.777], [0.346, 8.972, 10.176], [2.049, 9.017, 6.197], [6.696, 1.849, 10.026], [10.226, 0.905, 8.379], [7.146, 6.401, 9.906], [4.352, 7.884, 7.649], [3.193, 3.701, 6.306], [1.155, 6.578, 9.215], [6.99, 6.218, 11.506], [0.735, 9.336, 5.34], [2.977, 8.454, 9.832], [4.237, 3.752, 14.735], [9.304, 1.963, 7.545], [6.396, 1.444, 11.616], [8.743, 6.346, 7.73], [9.842, 10.011, 7.652], [6.308, 7.216, 17.861], [4.4, 3.028, 5.392], [8.235, 9.379, 10.784], [3.531, 5.275, 6.786], [5.044, 3.861, 9.828], [1.396, 2.421, 12.068], [7.236, 1.981, 5.641], [2.794, 10.474, 6.305], [9.833, 9.723, 6.052], [7.792, 6.409, 5.202], [10.374, 1.958, 12.517], [7.569, 1.417, 12.68], [3.943, 6.858, 6.413], [9.681, 0.869, 9.858], [7.516, 4.09, 8.825], [8.382, 5.618, 12.149], [2.828, 7.73, 5.599], [3.059, 2.506, 7.428], [2.815, 0.906, 7.657], [5.88, 10.375, 11.618], [9.574, 0.468, 20.04], [7.742, 2.159, 18.997], [1.947, 3.244, 21.115], [2.058, 8.49, 21.159], [0.199, 5.893, 24.377], [8.415, 7.34, 18.603], [0.387, 9.407, 20.43], [3.619, 1.91, 20.683], [1.95, 8.557, 23.272], [7.198, 5.894, 24.377], [4.095, 7.428, 19.021], [5.944, 3.862, 18.497], [7.2, 7.146, 22.793], [1.581, 0.701, 20.302], [8.948, 8.557, 23.275], [9.116, 8.411, 21.101], [7.197, 4.422, 22.989], [5.446, 3.306, 23.279], [0.198, 9.672, 22.989], [8.947, 4.746, 24.804], [7.2, 0.641, 24.383], [7.196, 1.895, 22.801], [0.985, 7.319, 16.411], [0.199, 0.64, 24.383], [5.453, 9.994, 24.804], [1.949, 4.744, 24.806], [8.051, 10.824, 18.669], [0.745, 8.895, 18.553], [7.201, 9.674, 22.986], [5.325, 8.132, 21.035], [0.068, 2.238, 20.544], [5.487, 5.173, 16.08], [5.444, 1.938, 24.755], [6.792, 5.679, 20.134], [1.947, 7.186, 24.744], [2.201, 7.486, 17.889], [5.448, 7.189, 24.746], [3.697, 5.893, 24.375], [5.067, 5.513, 18.44], [3.695, 4.42, 22.986], [8.946, 9.992, 24.807], [8.95, 1.936, 24.755], [5.037, 9.243, 18.951], [8.935, 3.318, 21.129], [7.332, 7.551, 20.608], [1.946, 1.934, 24.757], [2.153, 4.38, 19.181], [5.446, 4.748, 24.801], [7.024, 3.587, 20.172], [5.377, 2.899, 21.105], [1.698, 6.37, 19.622], [1.946, 3.303, 23.282], [0.198, 7.145, 22.791], [3.699, 7.146, 22.791], [1.951, 9.991, 24.802], [9.159, 10.272, 17.15], [8.951, 7.187, 24.749], [1.418, 2.808, 16.235], [1.695, 10.389, 15.31], [0.198, 1.893, 22.8], [7.003, 9.343, 19.579], [3.316, 4.297, 11.898], [8.946, 3.305, 23.28], [3.39, 6.937, 20.812], [3.696, 1.894, 22.799], [5.451, 8.557, 23.272], [0.511, 3.244, 18.908], [3.701, 0.641, 24.382], [3.703, 9.673, 22.988], [3.262, 2.68, 18.877], [9.836, 8.433, 16.52], [0.198, 4.42, 22.989], [2.391, 0.771, 17.752], [3.932, 5.11, 20.167], [4.194, 10.743, 19.786], [4.655, 7.562, 14.507], [6.254, 9.238, 14.604], [5.463, 8.388, 14.539], [6.581, 1.436, 15.965], [8.022, 7.339, 16.43], [2.031, 9.189, 13.349], [5.686, 0.927, 16.67], [3.117, 5.415, 17.642], [10.155, 0.315, 12.165], [6.1, 10.494, 17.576], [4.848, 4.448, 15.412], [0.42, 3.412, 16.117], [7.593, 7.267, 17.629], [1.838, 9.779, 14.315], [9.652, 9.039, 14.787], [8.449, 0.53, 14.55], [4.457, 1.185, 16.628], [3.367, 9.193, 17.571], [10.144, 1.967, 14.099], [9.966, 4.053, 16.093]]}, "run_times": ["melt and quench of 2 cells with the learned potential PET-MAD, 64 runs (167 atoms): 2,798 to 6,594 s each on 4 vCPUs (AMD EPYC, Intel Xeon).", "r²SCAN relaxation, 121 runs (167 atoms): 194 to 1,022 s each on 16 vCPUs (AMD EPYC, Intel Xeon).", "HSE06 single point, 4 runs (167 atoms): 457 to 934 s each on 16 vCPUs (AMD EPYC, Intel Xeon)."]}